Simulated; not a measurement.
{"formula": "Y4InGaO", "space_group": "Cmcm", "property": "Bader charges", "method": {"name": "r²SCAN, with Bader's analysis of the density", "program": "our DFT code", "known_error": "In our tests on over 100 crystals, our DFT code's and VASP's mean charges of an element differed by 0.01 e in the median, and by about 0.3 e at most, in perchlorates, where our DFT code's match a calculation with all the electrons."}, "notes": ["Sites are numbered by element in the order of the structure's list, and are given only where an element's atoms differ by 0.05 e or more.", "A Bader charge is not an oxidation state: in a salt it's usually smaller, and in an alloy it also counts how the atoms share the space.", "Our own script averages the atoms' charges, and gives any maximum of the density on a bond between two like atoms of a non-metal or metalloid to those atoms.", "Electrons between the atoms, as in an electride, count as an atom's unless the density has a maximum there."], "caution": "The crystal's structure or ground state is in some doubt; see the notes after the results.", "values": {"mean_charges_e": {"Y": 1.56, "In": -2.34, "Ga": -2.34, "O": -1.55}, "charges_of_unlike_sites_e": {"Y1": 1.57, "Y2": 1.63, "Y3": 1.51}, "mean_basin_volumes_Å3": {"Y": 18.0, "In": 44.3, "Ga": 40.1, "O": 13.3}}, "structure": {"cell": {"a": 6.462, "b": 16.218, "c": 6.475}, "sites": [["Y", "4c", 0, 0.0682, 0.25], ["Y", "4c", 0, 0.4162, 0.25], ["Y", "8d", 0.25, 0.25, 0], ["In", "4c", 0, 0.6095, 0.25], ["Ga", "4c", 0, 0.8825, 0.25], ["O", "4c", 0, 0.2619, 0.25]], "relaxed_in": "r²SCAN", "starting_structure": "a calculated one from the Alexandria database"}, "ground_state": {"method": "r²SCAN", "program": "our DFT code", "energy_above_hull_meV_per_atom": 77, "magnetic_order": "none"}, "notes_on_the_results": {"notes": ["The remaining notes are on the crystal's structure and ground state.", "The ground state's bands, in r²SCAN, touch or overlap only slightly, and that functional can close a real gap."]}, "run_times": {"this_property": ["Our DFT code, r²SCAN single point with Bader charges (14 atoms, 270 k-points): 10 s on 16 vCPUs (AMD EPYC)."]}}